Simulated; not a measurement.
{"formula": "ZnO", "space_group": "R3m", "property": "refractive index and optical absorption", "method": {"name": "r²SCAN by independent particles, moved to HSE06's gap, without excitons, local fields, phonons or spin–orbit coupling", "program": "dft", "known_error": "In our tests on 54 crystals with direct gaps over 1.2 eV, it missed the refractive index measured below the gap by 3% on average, while Abbe numbers were about a quarter too high, and absorption near the edge was often only half the measured."}, "notes": ["The onsets share the error of HSE06's gap. In our tests on 31 oxides and halides of Zn, Cd, Ga, In, Ge, Sn or Sb, HSE06's gap was nearly always narrower than the measured one, by 0.55 eV on average.", "The remaining notes are on the crystal's structure and ground state.", "The gap of an oxide of Zn, Cd, In or tetravalent Sn in r²SCAN is often half the real one."], "caution": "Some of these results are doubtful; see the notes after them.", "structure": {"cell": {"a": 3.226, "c": 31.421}, "sites": [["Zn", "3a", 0, 0, 0], ["Zn", "3a", 0, 0, 0.1666], ["Zn", "3a", 0, 0, 0.4167], ["Zn", "3a", 0, 0, 0.5832], ["O", "3a", 0, 0, 0.0629], ["O", "3a", 0, 0, 0.2294], ["O", "3a", 0, 0, 0.4795], ["O", "3a", 0, 0, 0.6461]], "relaxed_in": "r²SCAN", "starting_structure": "a calculated one from the Open Quantum Materials Database"}, "values": {"refractive_index_at_long_wavelengths": 1.95, "electronic_permittivity": 3.81, "refractive_index_at_589_nm": 2.07, "birefringence_at_long_wavelengths": 0.005, "birefringence_at_589_nm": 0.001, "abbe_number": null, "onset_of_direct_absorption_at_1_per_μm_eV": 2.47, "onset_above_band_gap_eV": 0.01, "onset_of_direct_absorption_at_10_per_μm_eV": 3.11, "direct_absorption_at_589_nm_per_μm": 0, "efficiency_of_an_ideal_solar_cell_0.5_μm_thick_by_direct_absorption_percent": 12.9}, "measured": ["Measured on ZnO (wurtzite, P63mc): electronic permittivity 3.75.", "Measured on ZnO (wurtzite, P63mc): electronic permittivity 3.7 (298 K).", "Measured on ZnO (P63mc): refractive index 2 (visible).", "Measured on ZnO (wurtzite, P63mc): refractive index 2.008 (one of two listed values).", "Measured on ZnO (zincite, P63mc): refractive index 2.008 (at 589 nm).", "Measured on ZnO (zincite, P63mc): size of the birefringence 0.016 (at 589 nm, natural crystal, 99.63% ZnO).", "Measured on ZnO (hexagonal, P63mc): size of the birefringence 0.016 (at 589 nm)."], "ground_state": {"method": "r²SCAN", "program": "dft", "energy_above_hull_meV_per_atom": 0, "magnetic_order": "none"}, "notes_on_the_results": {"notes": ["Every transition is moved up by 1.29 eV, which makes the least direct gap 2.46 eV, as in HSE06. That is also its band gap.", "The transition across r²SCAN's least direct gap, at Γ, is allowed: its Kane energy 2|p|²/m is 3.15 eV, as a mean over polarisations (4.7 across c and 0.00 along c). That is summed over the 2 transitions within about 0.03 eV of the lowest. Another strong transition lies only 0.05 eV higher, and isn't counted.", "The polarisations' onsets lie close together: their spread, from where one reaches 1 per μm to where all do, is 0.04 eV.", "The mean index rises by 0.2349 from 656 to 486 nm, for an Abbe number of 4.6, which doesn't count, since the crystal absorbs at or near those wavelengths.", "Sunlight (AM1.5G) offers 6.7 mA/cm² above the band gap of 2.46 eV, of which a film 500 nm thick on a mirror, with no reflection at its front, absorbs 6.5. With only the radiative loss of a perfect absorber with that gap, a film's efficiency would be 12.9%. That is as uncertain as the absorption near the edge.", "The shift exceeds the gap that it corrects, so the strength of the absorption near the edge is uncertain."]}, "run_times": {"this_property": ["HSE06 single point with band energies (8 atoms, 169 k-points, bands at 1 k-point): 16 s on 16 vCPUs (AMD EPYC).", "r²SCAN single point with independent-particle optics, 2 runs (8 atoms, 196 k-points): 8 s (1 k-point for the optics, 11 empty bands) and 2.1 min (23 empty bands) on 4 vCPUs (AMD EPYC).", "Together these used 13 vCPU-minutes."]}}